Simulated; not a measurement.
{"material": "amorphous SiO₂/largely crystalline HfO₂ with an oxide layer of 75% Ac and 25% Sr", "family": "dipole layers between amorphous silica and largely crystalline hafnia", "design": {"dopant": "Ac", "codopant": "Sr", "share": 25}, "added_cations_1e14_per_cm2": {"Ac": 5.44, "Sr": 1.81}, "method": "Learned potentials made this structure. NEP89 quenched the two films, and PET-MAD relaxed them, and then, with every mass set to 25 u, melted the middle of the stack at 5000 K, held it at 3200 K for 4.5 ps, cooled it to 1400 K in 9 ps and then to 100 K, and relaxed it. r²SCAN at 500 eV (PAW, Γ point, dipole correction) then relaxed it for up to 12 steps, towards 0.12 eV/Å. Atoms tagged 0 stayed where the potentials put them, and those tagged 2 moved as one body. The undoped stacks' and crystalline oxides' values were calculated beforehand in the DFT code, with the same PAW files. A threshold shift is the vacuum step of a blank, which is the same stack with a layer of HfO₂, less this stack's.", "check_against_measurements": "This method missed its check: for six elements, differences between mean shifts were 0.32 V off, where 0.25 was allowed and predicting no change gives 0.44. That supports a large change's direction, and not its size. The other quantities are unchecked. No measured shift was compared for Ac. Measured with Sr alone, in other stacks: the most negative of five caps of unknown dose (Kirsch et al., Applied Physics Letters, 2008), whose shifts were 0.25 to 0.6 V in size (Sivasubramani et al., VLSI Symposium 2007).", "limits": "There is no silicon channel, gate metal or fixed charge, and the layer was put at the interface by hand. The potentials have no explicit long-range electrostatics. PET-MAD's energies favour large dipoles more than r²SCAN's do, so it probably exaggerates differences between layers. The slab's free faces can set its gap. The melt's height is fixed by an assumed volume for each oxide, which the added thickness mostly repeats.", "note": "This is one small glass. Its step scatters from glass to glass by 0.6 to 1.2 V, depending on the layer, so only the mean of many is a prediction. A state's shares are as the DFT code divides it among the atoms, and another division would give other shares.", "zero_of_the_shifts": "The blank only adds HfO₂ to HfO₂, which should shift nothing, yet its vacuum step lies 0.26 ± 0.05 V from that of the stack with no layer, for an unknown cause. So the zero of these shifts is unsure by about that much, and those from the blank were mostly more negative than the measured ones.", "threshold_shift_of_all_cells_V": {"mean": -0.721, "standard_error": 0.079, "cells": 128, "mean_from_the_stack_with_no_layer": -0.456}, "r2SCAN": {"vacuum_step_hafnia_less_silica_eV": -0.3, "slab_gap_eV": 4.23, "highest_filled_state_shares": {"O": 0.95, "Si": 0.0, "Hf": 0.03, "Ac": 0.01, "Sr": 0.01}, "lowest_empty_state_shares": {"O": 0.68, "Si": 0.17, "Hf": 0.07, "Ac": 0.06, "Sr": 0.02}, "threshold_shift_V": -1.34, "largest_force_left_eV_per_angstrom": 0.429, "dopants": {"Ac": {"effective_coordination_number": 5.8, "oxygen_bond_angstrom": 2.564, "share_of_its_oxygens_on_Si": 0.39, "share_of_its_oxygens_on_Hf": 0.82}, "Sr": {"effective_coordination_number": 5.14, "oxygen_bond_angstrom": 2.499, "share_of_its_oxygens_on_Si": 0.67, "share_of_its_oxygens_on_Hf": 0.58}}, "Si_O_Si_bridges": 40, "oxygens_on_one_Si": 16, "O_O_bonds": 0}, "HSE06_on_that_structure": {"vacuum_step_hafnia_less_silica_eV": -0.394, "slab_gap_eV": 5.206}, "structure_from_the_learned_potentials": {"cell_angstrom": [10.5, 10.5, 30.0], "elements": "O O Si O Si O Si O O O O Si O Si O O Si O O O O O O Si O O O O Si O O O Si Si Si O O Si O O Si O Si O O Si Si O O Si O Si Si O Si Si O O O O O O O O O O O Si O O Si Si O O Hf Hf O O O Hf Hf O O O O Hf Hf O Hf O Hf Hf O O O O O O O Hf Hf O O O O O O O O O Hf Hf O O O Hf Hf O O Hf O Hf O O O O Hf O Hf Hf O Hf Hf O O O O O Hf O Hf O O O O O O O Ac Ac Ac O O O Sr Sr O O Ac O O Ac Ac", "tags": "0000110011101101010100000011000010000101101100111010111101000110010010101112212211121221222121112122111121111221121212222122211122211222121212211111111111111111111", "positions_angstrom": [[2.664, 7.051, 7.69], [5.564, 3.476, 8.161], [6.219, 0.589, 7.191], [2.446, 10.055, 9.101], [5.613, 2.727, 11.675], [8.216, 10.153, 10.216], [6.163, 3.412, 6.661], [1.375, 8.033, 5.657], [3.87, 10.174, 14.289], [6.713, 6.956, 10.265], [0.24, 10.442, 10.25], [8.824, 4.387, 7.479], [5.346, 8.044, 12.201], [7.248, 2.373, 16.097], [7.292, 1.156, 8.303], [0.109, 6.408, 12.233], [5.41, 6.345, 6.167], [4.169, 7.247, 9.99], [6.736, 7.254, 5.858], [1.234, 1.975, 12.876], [0.376, 8.959, 7.909], [8.032, 5.595, 8.159], [9.531, 3.603, 8.719], [0.558, 3.048, 8.741], [3.46, 4.846, 8.74], [6.916, 9.828, 6.457], [4.945, 6.512, 15.699], [6.468, 1.631, 10.771], [0.179, 8.973, 6.31], [4.008, 6.889, 5.473], [3.392, 2.081, 8.762], [5.607, 4.732, 5.844], [1.063, 5.802, 13.422], [7.649, 8.38, 6.649], [3.836, 6.4, 8.617], [9.908, 4.815, 6.338], [5.872, 1.86, 6.194], [9.463, 10.209, 11.207], [5.21, 6.528, 7.766], [1.082, 8.007, 10.245], [0.845, 3.243, 11.939], [7.77, 8.082, 8.259], [5.526, 8.06, 10.6], [9.281, 6.751, 10.082], [9.162, 8.438, 6.011], [3.307, 0.58, 8.139], [7.932, 6.812, 9.204], [1.766, 4.512, 12.563], [9.822, 3.506, 12.446], [0.934, 4.253, 6.233], [2.333, 6.709, 13.79], [4.21, 3.451, 9.025], [6.885, 0.411, 9.797], [6.343, 3.636, 16.612], [1.029, 9.365, 9.326], [6.369, 7.323, 15.867], [0.987, 2.714, 5.611], [4.493, 3.43, 10.644], [1.383, 4.032, 7.762], [1.86, 5.415, 5.6], [4.829, 0.07, 7.887], [1.038, 3.098, 10.312], [9.144, 0.78, 12.312], [2.594, 0.757, 6.684], [7.766, 3.491, 6.679], [8.766, 0.352, 14.91], [0.278, 0.039, 5.804], [2.464, 6.873, 6.07], [5.819, 9.607, 10.075], [0.528, 1.597, 7.993], [10.304, 7.476, 11.093], [1.073, 1.298, 6.463], [4.222, 4.132, 14.548], [7.766, 7.267, 20.231], [9.02, 5.37, 20.33], [2.613, 8.689, 24.106], [1.142, 8.692, 22.712], [8.091, 2.91, 14.758], [9.113, 8.7, 22.505], [2.614, 1.687, 24.105], [8.962, 8.867, 20.397], [2.919, 3.069, 19.8], [5.316, 8.64, 18.737], [1.467, 10.44, 24.527], [10.246, 8.665, 18.782], [2.614, 5.185, 24.103], [0.03, 3.438, 22.99], [0.002, 10.289, 20.87], [7.867, 5.19, 24.09], [3.912, 6.938, 24.476], [5.276, 6.939, 23.0], [4.239, 1.655, 20.331], [3.91, 10.438, 24.481], [5.241, 3.388, 20.9], [2.376, 8.386, 19.442], [9.838, 3.543, 20.454], [9.113, 1.689, 22.508], [0.452, 1.785, 15.472], [1.145, 5.188, 22.707], [5.274, 10.439, 23.003], [3.856, 4.873, 20.331], [1.435, 6.759, 17.145], [3.53, 10.418, 17.106], [10.323, 6.976, 20.86], [3.859, 8.693, 22.52], [7.268, 4.847, 19.562], [4.673, 5.347, 18.521], [3.021, 3.436, 16.827], [0.48, 1.122, 18.227], [6.389, 8.69, 22.707], [5.278, 3.438, 23.0], [9.662, 1.884, 13.856], [8.306, 1.854, 17.271], [6.391, 1.687, 22.713], [7.113, 6.912, 17.276], [0.032, 6.939, 22.989], [4.125, 8.848, 20.36], [9.164, 6.942, 24.458], [6.721, 10.437, 24.525], [7.866, 8.69, 24.092], [9.117, 5.191, 22.505], [6.279, 6.594, 19.083], [1.466, 3.439, 24.527], [9.162, 10.442, 24.468], [3.863, 1.686, 22.519], [5.254, 10.412, 20.962], [9.92, 0.456, 16.505], [9.938, 5.637, 18.52], [7.868, 1.688, 24.096], [0.028, 10.442, 22.993], [3.911, 3.435, 24.476], [5.369, 10.363, 17.413], [1.176, 10.149, 19.337], [6.391, 5.19, 22.706], [6.722, 3.443, 24.521], [1.469, 6.936, 24.521], [4.866, 6.865, 20.743], [9.162, 3.441, 24.461], [1.04, 6.928, 19.062], [3.863, 5.185, 22.52], [4.608, 4.551, 16.471], [1.145, 1.69, 22.711], [6.723, 6.941, 24.52], [6.137, 1.157, 15.848], [9.598, 8.72, 11.857], [7.46, 6.971, 14.73], [7.942, 10.3, 19.647], [6.319, 4.069, 12.231], [1.125, 3.522, 18.261], [9.711, 7.124, 16.316], [4.323, 5.639, 12.81], [4.957, 1.824, 12.838], [0.32, 9.254, 16.145], [2.044, 5.43, 19.829], [8.242, 5.076, 13.289], [2.809, 8.416, 15.727], [0.016, 5.522, 14.614], [2.87, 0.175, 20.206], [3.06, 1.851, 14.652], [6.014, 8.92, 15.926], [5.49, 1.392, 18.772], [6.008, 10.17, 13.659], [7.768, 2.077, 19.885]]}, "structure_after_r2SCAN": {"cell_angstrom": [10.5, 10.5, 30.0], "elements": "O O Si O Si O Si O O O O Si O Si O O Si O O O O O O Si O O O O Si O O O Si Si Si O O Si O O Si O Si O O Si Si O O Si O Si Si O Si Si O O O O O O O O O O O Si O O Si Si O O Hf Hf O O O Hf Hf O O O O Hf Hf O Hf O Hf Hf O O O O O O O Hf Hf O O O O O O O O O Hf Hf O O O Hf Hf O O Hf O Hf O O O O Hf O Hf Hf O Hf Hf O O O O O Hf O Hf O O O O O O O Ac Ac Ac O O O Sr Sr O O Ac O O Ac Ac", "tags": "0000110011101101010100000011000010000101101100111010111101000110010010101112212211121221222121112122111121111221121212222122211122211222121212211111111111111111111", "positions_angstrom": [[2.664, 7.051, 7.69], [5.564, 3.476, 8.161], [6.219, 0.589, 7.191], [2.446, 10.055, 9.101], [5.708, 2.662, 11.618], [8.268, 10.045, 10.174], [6.163, 3.412, 6.661], [1.375, 8.033, 5.657], [4.43, 10.272, 14.903], [6.705, 6.952, 10.252], [0.262, 10.392, 10.271], [8.824, 4.387, 7.479], [5.407, 8.192, 12.152], [7.58, 2.354, 15.971], [7.292, 1.156, 8.303], [0.288, 6.209, 12.038], [5.41, 6.345, 6.167], [4.185, 7.277, 9.964], [6.736, 7.254, 5.858], [1.399, 1.721, 12.726], [0.376, 8.959, 7.909], [8.032, 5.595, 8.159], [9.531, 3.603, 8.719], [0.558, 3.048, 8.741], [3.46, 4.846, 8.74], [6.916, 9.828, 6.457], [5.281, 6.438, 15.33], [6.612, 1.595, 10.734], [0.179, 8.973, 6.31], [4.008, 6.889, 5.473], [3.392, 2.081, 8.762], [5.607, 4.732, 5.844], [1.299, 5.625, 13.21], [7.649, 8.38, 6.649], [3.836, 6.4, 8.617], [9.908, 4.815, 6.338], [5.872, 1.86, 6.194], [9.488, 10.094, 11.21], [5.21, 6.528, 7.766], [1.135, 7.946, 10.174], [1.011, 3.038, 11.868], [7.77, 8.082, 8.259], [5.543, 8.112, 10.564], [9.296, 6.716, 10.045], [9.162, 8.438, 6.011], [3.307, 0.58, 8.139], [7.933, 6.811, 9.207], [1.959, 4.289, 12.447], [9.994, 3.254, 12.345], [0.934, 4.253, 6.233], [2.51, 6.623, 13.505], [4.21, 3.451, 9.025], [6.965, 0.368, 9.77], [6.65, 3.633, 16.352], [1.047, 9.339, 9.328], [6.746, 7.184, 15.481], [0.987, 2.714, 5.611], [4.574, 3.387, 10.614], [1.383, 4.032, 7.762], [1.86, 5.415, 5.6], [4.829, 0.07, 7.887], [1.145, 3.011, 10.237], [9.074, 0.591, 12.349], [2.594, 0.757, 6.684], [7.766, 3.491, 6.679], [8.986, 0.227, 14.896], [0.278, 0.039, 5.804], [2.464, 6.873, 6.07], [5.864, 9.608, 9.955], [0.528, 1.597, 7.993], [10.385, 7.372, 11.035], [1.073, 1.298, 6.463], [4.436, 4.068, 14.332], [8.433, 7.171, 19.694], [9.55, 5.218, 19.968], [3.286, 8.479, 23.712], [1.816, 8.482, 22.318], [8.404, 2.827, 14.604], [9.786, 8.49, 22.111], [3.288, 1.477, 23.711], [9.763, 8.711, 19.911], [3.471, 2.83, 19.504], [5.842, 8.45, 18.296], [2.14, 10.23, 24.132], [11.057, 8.396, 18.4], [3.287, 4.975, 23.709], [0.704, 3.228, 22.596], [0.709, 10.038, 20.488], [8.541, 4.98, 23.696], [4.585, 6.728, 24.082], [5.95, 6.729, 22.606], [4.763, 1.414, 19.966], [4.584, 10.228, 24.087], [5.865, 3.121, 20.499], [3.046, 8.014, 19.333], [10.319, 3.351, 20.068], [9.787, 1.479, 22.114], [0.657, 1.616, 15.454], [1.819, 4.978, 22.313], [5.948, 10.229, 22.609], [4.43, 4.618, 19.971], [2.015, 6.54, 16.795], [3.496, 9.892, 17.386], [10.931, 6.779, 20.48], [4.533, 8.483, 22.126], [7.791, 4.699, 19.229], [5.156, 5.244, 18.206], [3.455, 3.223, 16.612], [1.037, 0.858, 17.991], [7.062, 8.48, 22.313], [5.951, 3.228, 22.606], [9.919, 1.681, 13.856], [8.695, 1.964, 17.12], [7.064, 1.477, 22.319], [7.525, 6.656, 16.83], [0.706, 6.729, 22.595], [4.797, 8.654, 20.011], [9.837, 6.732, 24.064], [7.394, 10.227, 24.131], [8.539, 8.48, 23.698], [9.79, 4.981, 22.111], [6.842, 6.441, 18.715], [2.14, 3.229, 24.133], [9.836, 10.232, 24.074], [4.536, 1.476, 22.125], [6.018, 10.248, 20.559], [10.125, 0.224, 16.573], [10.507, 5.433, 18.195], [8.542, 1.478, 23.702], [0.702, 10.232, 22.599], [4.584, 3.225, 24.082], [5.437, 10.133, 16.889], [2.029, 9.872, 18.868], [7.064, 4.98, 22.312], [7.395, 3.233, 24.127], [2.143, 6.726, 24.127], [5.568, 6.681, 20.412], [9.835, 3.231, 24.067], [1.718, 6.667, 18.728], [4.536, 4.975, 22.126], [4.908, 4.49, 16.232], [1.818, 1.48, 22.317], [7.396, 6.731, 24.126], [6.538, 1.122, 15.677], [9.696, 8.599, 11.841], [7.735, 6.855, 14.263], [8.994, 10.109, 18.681], [6.482, 3.959, 12.152], [1.495, 3.244, 18.046], [10.079, 6.884, 16.128], [4.698, 5.724, 12.758], [5.076, 1.687, 12.732], [0.51, 9.098, 15.84], [2.599, 5.129, 19.556], [8.485, 4.866, 13.11], [2.891, 8.322, 15.4], [0.286, 5.314, 14.408], [3.492, -0.122, 20.122], [3.259, 1.886, 14.476], [6.51, 8.782, 15.635], [5.803, 1.044, 18.292], [6.566, 10.253, 13.619], [8.283, 1.797, 19.566]]}, "run_times": ["melt and quench of 2 cells with the learned potential PET-MAD, 64 runs (163 atoms): 2,123 to 6,211 s each on 4 vCPUs (AMD EPYC, Intel Xeon).", "r²SCAN relaxation, 128 runs (163 atoms): 343 to 2,501 s each on 16 vCPUs (AMD EPYC, Intel Xeon).", "HSE06 single point, 4 runs (163 atoms): 776 to 2,224 s each on 16 vCPUs (AMD EPYC, Intel Xeon)."]}